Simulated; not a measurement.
{"formula": "Mg3PN", "space_group": "R-3c", "property": "Raman spectrum", "method": {"name": "harmonic modes at Γ, from force constants, Born charges and Raman tensors by perturbation theory in r²SCAN, with Placzek's formula for a powder's areas at 532 nm and 300 K, off resonance", "program": "The DFT code, with our own scripts for the modes, their symmetries and their areas", "known_error": "In our tests on 40 insulators, half of 110 measured Raman lines were met within 1.4%, and nine in ten within 7%; none of those crystals had an imaginary mode at Γ."}, "notes": ["Strongest means of largest area. Widths aren't calculated, and a narrow line may stand taller.", "A mode whose frequency is imaginary or zero has no Raman strength.", "Only a few kinds of bond are examined in naming a mode's motion, so it may also stretch others.", "A negative frequency is an imaginary one.", "The remaining notes are on the crystal's structure and ground state.", "The gap in r²SCAN is typically 20 to 30% too narrow, by our tests."], "caution": "Some of these results are doubtful; see the notes after them.", "values": {"lines_allowed_by_symmetry": 5, "strongest_line_cm-1": null, "strongest_line_percent_of_area": null, "strongest_line_efficiency_1e-9_per_cm_per_sr": null, "total_efficiency_1e-9_per_cm_per_sr": null, "lines": [{"frequency_cm-1": -46, "symmetry": "Eg", "area_percent_of_strongest": null, "kinetic_energy_and_motion": "Mg 98%"}, {"frequency_cm-1": 140, "symmetry": "A1g", "area_percent_of_strongest": null, "kinetic_energy_and_motion": "Mg 100%"}, {"frequency_cm-1": 271, "symmetry": "Eg", "area_percent_of_strongest": null, "kinetic_energy_and_motion": "P 98%"}, {"frequency_cm-1": 296, "symmetry": "Eg", "area_percent_of_strongest": null, "kinetic_energy_and_motion": "Mg 100%"}, {"frequency_cm-1": 341, "symmetry": "Eg", "area_percent_of_strongest": null, "kinetic_energy_and_motion": "Mg 100%; stretches Mg–N"}], "optical_modes_by_where_symmetry_allows_them": {"Raman": "A1g + 4Eg", "infrared": "3A2u + 5Eu", "neither Raman nor infrared": "2A1u + 3A2g"}, "mean_electronic_permittivity": 7.65}, "structure": {"cell": {"a": 5.902, "c": 14.311}, "sites": [["Mg", "18e", 0.4481, 0, 0.25], ["P", "6a", 0, 0, 0.25], ["N", "6b", 0, 0, 0]], "relaxed_in": "r²SCAN", "starting_structure": "a calculated one from the Alexandria database"}, "ground_state": {"method": "r²SCAN", "program": "dft", "energy_above_hull_meV_per_atom": 0, "magnetic_order": "none"}, "notes_on_the_results": {"notes": ["By the unsettled areas, the line of largest area above 50 cm⁻¹, at 140 cm⁻¹ and of symmetry A1g, has an efficiency of 654 × 10⁻⁹ per cm and steradian, and 68% of the area of all the lines above 50 cm⁻¹. Together, they have 959 × 10⁻⁹ per cm and steradian.", "No strongest line or area counts as a value, since the structure is unstable as calculated.", "In the vibration at 140 cm⁻¹, with the largest move of an atom taken as 0.1 Å, the first-order changes of length include −0.01 to +0.10 Å for Mg–P (2.64 to 2.95 Å long, and changing most at 2.64).", "With a least direct gap of only 2.09 eV in r²SCAN, the Raman strengths are rough, and in our test a gap of 1.2 eV gave ZnO the wrong strongest line. They grow fast as a gap narrows, so any error in the gap shows in them, and a laser of 2.33 eV that is near the real gap, or above it, gives other strengths, by resonance.", "An imaginary frequency means that in r²SCAN the crystal would distort along that vibration. Moving the atoms along the vibration at 46i cm⁻¹ would lower the space group to C2/c, or further, depending on how its components are combined.", "Its harmonic spectrum, by frozen waves, has a mode of 46i cm⁻¹ at Γ, so the crystal may distort at 0 K, and all of this is for the undistorted structure."]}, "run_times": {"this_property": ["r²SCAN DFPT Γ-point phonons, permittivity and Born charges with their ground state (10 atoms, 5×5×5 k-mesh, further k-points of its own for the field's response): 26 s on 16 vCPUs (Intel Xeon).", "r²SCAN DFPT Raman tensors and χ⁽²⁾ with their ground state (10 atoms, 4×4×4 k-mesh, 7×7×7 k-mesh for the density and further k-points of its own for the field's response): 91 s on 16 vCPUs (Intel Xeon).", "Together these used 31 vCPU-minutes."]}}